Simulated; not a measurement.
{"formula": "Ca3Mn3(AsO4)4", "space_group": "P2_1/c", "property": "relaxed structure and formation energy", "method": {"name": "r²SCAN+U (U = 1.7 eV on Mn)", "program": "dft", "known_error": "On oxides and halides with a U in our tests, it missed measured formation enthalpies by 0.03 eV per atom and volumes by 1% on average. Its competing phases and elements may have used any of our builds. Put on one zero, their energies agreed within 0.13 meV per atom in nine of ten, but about one magnetic run in fifty ended in another state."}, "notes": ["A learned potential took the relaxation's first steps, and DFT finished it. No distortion of lower symmetry was looked for, except any that an order of spins or orbitals brings, so the crystal may be unstable against one.", "The hull is built from a list of measured and predicted phases of these elements, in the same method. Most of those were relaxed by a learned potential and then loosely by DFT, which in a few left the potential's cell as it was.", "The energies of the metals with a U, and of O₂, F₂ and Cl₂, each have a shift that is fitted to measured formation enthalpies.", "A label such as Ca1 counts that element's sites, in the structure's order.", "The formation energy is relative to fcc Ca, Mn's fitted energy, black As (not its usual form) and O₂'s fitted energy.", "Our list of phases has no other structure of this formula, so none was compared.", "The relaxed crystal is itself among the listed phases, one from the Materials Project.", "Its gap is called direct or indirect in the zone of the magnetic cell, which is twice as large as the crystal's primitive cell and folds its bands.", "In our tests on oxides of divalent Mn or Ni, the gap in r²SCAN with a U was mostly too narrow, by up to 1.8 eV.", "r²SCAN+U can choose the wrong magnetic order, or give one to a crystal that really has none."], "structure": {"cell": {"a": 9.104, "b": 5.164, "c": 17.371, "beta": 117.09}, "sites": [["Ca", "2a", 0, 0, 0], ["Ca", "4e", 0.3124, 0.0425, 0.2702], ["Mn", "2d", 0.5, 0, 0.5], ["Mn", "4e", 0.1936, 0.5223, 0.3776], ["As", "4e", 0.0362, 0.5147, 0.1547], ["As", "4e", 0.4377, 0.5098, 0.6008], ["O", "4e", 0.035, 0.6565, 0.6416], ["O", "4e", 0.0893, 0.1476, 0.589], ["O", "4e", 0.1533, 0.5725, 0.8556], ["O", "4e", 0.1808, 0.0533, 0.7569], ["O", "4e", 0.2584, 0.5521, 0.511], ["O", "4e", 0.4198, 0.1959, 0.9134], ["O", "4e", 0.4363, 0.6192, 0.6906], ["O", "4e", 0.4919, 0.7029, 0.8924]], "relaxed_in": "r²SCAN+U (U = 1.7 eV on Mn)", "before_relaxation": {"source": "a calculated one from the Alexandria database", "space_group": "P2_1/c", "cell": {"a": 9.254, "b": 5.26, "c": 17.605, "beta": 117.03}, "sites": [["Ca", "2a", 0, 0, 0], ["Ca", "4e", 0.3116, 0.0417, 0.2706], ["Mn", "2d", 0.5, 0, 0.5], ["Mn", "4e", 0.1945, 0.5179, 0.3773], ["As", "4e", 0.0337, 0.5096, 0.1542], ["As", "4e", 0.4369, 0.5075, 0.6007], ["O", "4e", 0.0326, 0.6615, 0.641], ["O", "4e", 0.0868, 0.1526, 0.588], ["O", "4e", 0.156, 0.5785, 0.856], ["O", "4e", 0.1794, 0.0613, 0.7565], ["O", "4e", 0.2573, 0.5477, 0.5104], ["O", "4e", 0.4207, 0.1985, 0.9127], ["O", "4e", 0.4343, 0.6123, 0.691], ["O", "4e", 0.4892, 0.7024, 0.8928]]}}, "values": {"formation_energy_eV_per_atom": -2.198, "energy_above_hull_meV_per_atom": 5, "band_gap_eV": 2.8, "gap_is_direct": false, "least_direct_gap_eV": 2.83, "density_g_per_cm3": 3.84, "volume_Å3_per_atom": 13.98, "magnetic_order": "antiferromagnetic", "kind_of_order_is_decided_in_this_method": true, "net_moment_μB_per_formula_unit": 0.0, "dimensions_of_bonding": 3, "is_polar": false, "nearest_neighbours_Å": {"As–O": 1.66, "Mn–O": 2.06, "Ca–O": 2.28}, "neighbours": {"Ca1": "6 O (2 at 2.28, 2 at 2.29 and 2 at 2.47 Å) [CaO₆ octahedron, angles 75 to 105°]", "Ca2": "7 O at 2.30 to 2.71 Å [2 more O at 3.27 to 3.28 Å]", "Mn1": "4 O (2 at 2.06 and 2 at 2.11 Å) [MnO₄ square, angles 83 to 97°]", "Mn2": "5 O at 2.08 to 2.17 Å [distorted MnO₅ trigonal bipyramid]", "As1 and As2": "4 O at 1.66 to 1.72 Å [AsO₄ tetrahedron, angles 104 to 115°]", "O1": "1 As at 1.71 Å, 1 Mn at 2.16 Å (As–O–Mn 113°) and 2 Ca at 2.47 and 2.70 Å", "O2": "1 As at 1.66 Å and 1 Ca at 2.28 Å", "O3, O4 and O8": "1 As at 1.69 to 1.71 Å, 1 Mn at 2.08 to 2.13 Å (As–O–Mn 111 to 132°) and 1 Ca at 2.37 to 2.57 Å", "O5": "1 As at 1.68 Å, 1 Mn at 2.12 Å and 1 Ca at 2.29 Å", "O6": "1 As at 1.72 Å, 2 Mn at 2.06 and 2.17 Å and 1 Ca at 2.60 Å", "O7": "1 As at 1.66 Å and 2 Ca at 2.30 and 2.71 Å"}, "shortest_distances_of_other_pairs_Å": {"Ca–Mn": 3.33, "Mn–Mn": 3.6}, "lowest_mixture_of_other_formulas": [{"formula": "Ca3(AsO4)2", "space_group": "R3", "share_of_atoms": 0.5, "formation_energy_eV_per_atom": -2.587, "structure_is_from": "the Materials Project"}, {"formula": "Mn3(AsO4)2", "space_group": "P2_1/c", "share_of_atoms": 0.5, "formation_energy_eV_per_atom": -1.819}], "energy_above_that_mixture_meV_per_atom": 5}, "notes_on_the_results": {"notes": ["Through its 6 O, Ca1 shares edges with 2 Mn, and corners with 2 Ca (Ca–O–Ca 110°) and 6 As. Through its 7 O, Ca2 shares edges with 2 Mn and 1 As, and corners with 3 Ca, 2 Mn and 5 As. Through its 4 O, Mn1 shares edges with 2 Ca, and corners with 2 Mn (Mn–O–Mn 125°) and 4 As. Through its 5 O, Mn2 shares edges with 2 Ca, and corners with 2 Ca, 1 Mn (Mn–O–Mn 125°) and 5 As. Through its 4 O, As1 shares corners with 5 Ca and 3 Mn. Through its 4 O, As2 shares an edge with 1 Ca, and corners with 3 Ca and 4 Mn.", "Occupations of the d shells' natural orbitals, out of 1 for each spin, with U = 1.7 eV on Mn: Mn1, majority 1.00 × 3, 0.99, 0.97 and minority 0.12, 0.04, 0.03 × 2, 0.02; Mn2, majority 1.00 × 2, 0.99 × 3 and minority 0.10, 0.06, 0.04, 0.03 × 2."]}, "run_times": {"relaxation_and_ground_state": ["The learned potential PET-OMat, first guess at the structure, which DFT may not use (52 atoms): 16 s on 4 vCPUs (AMD EPYC).", "r²SCAN+U single point, 26 runs (spin-polarised): from 11 s (52 atoms, 16 k-points, light settings) to 78 s (104 atoms, 30 k-points) on 16 vCPUs, summing to 13 min.", "r²SCAN+U relaxation (52 atoms, 12 k-points, spin-polarised, 6 steps): 41 s on 16 vCPUs (Intel Xeon).", "r²SCAN+U single point with band energies, 2 runs (104 atoms, 30 k-points, spin-polarised): 6.5 min (bands at 10 k-points) and 9.1 min (bands at 29 k-points) on 16 vCPUs (Intel Xeon).", "Together these used 7.7 vCPU-hours."]}}